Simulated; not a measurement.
{"formula": "Ca3HfZr2N6", "space_group": "C2/m", "property": "phonon spectrum", "method": {"name": "harmonic phonons by finite displacements in r²SCAN", "program": "The DFT code for the forces and phonopy 4.13 for the interpolation, with our own scripts for the force constants and sums", "known_error": "In our tests of r²SCAN on insulators without moments, the highest optical frequency at Γ, without any longitudinal shift, was typically 1.3% from the measured one (91 crystals) and the entropy at 298 K 1.2% (62), with nine in ten within about 6 and 4%, but one soft polar mode was 30% too low."}, "notes": ["The force constants are from frozen waves at 6 distinct wavevectors, on a superlattice that is at least 6 Å across.", "The LO–TO splitting is from Born charges and ε∞ found by perturbation theory with r²SCAN.", "On a superlattice under 10 Å across the displacements may be off by 5% or more, since it has few of the long waves on which they rest.", "The sums over the modes are given whether or not the crystal survives to each temperature, and leave out anharmonicity and thermal expansion.", "An instability between the calculated wavevectors could be missed, as could a weak one to a uniform strain.", "The Debye temperature is that of a Debye spectrum with the same mean frequency, and can lie far from the usual one, which rests on the sound waves.", "The dispersion's lines are in the reciprocal axes of the conventional cell, and run from Γ up to the wave that doubles the primitive cell. A point with * is interpolated, which is least sure for the lowest branches, and can make a real mode imaginary. At ζ = 0 the longitudinal modes have their shift for that direction. On a superlattice under 10 Å across, a low mode with * can be off by half or more, as one was in our test of HfVGe.", "Wavevectors q are in the reciprocal axes of the conventional cell.", "The values leave out spin–orbit coupling."], "values": {"has_imaginary_modes": false, "highest_frequency_cm-1": 638, "optical_frequencies_at_gamma_cm-1": [93, 112, 129, 133, 139, 167, 189, 194, 196, 210, 244, 245, 270, 273, 288, 305, 324, 335, 336, 347, 351, 395, 433, 434, 436, 440, 445, 445, 552, 554, 613, 619, 621], "frequencies_at_zone_boundary_cm-1": {"q = (1, 0, 1/2)": [70, 74, 101, 112, 112, 137, 162, 162, 182, 198, 199, 222, 249, 249, 258, 278, 285, 287, 298, 309, 341, 341, 377, 383, 427, 427, 438, 439, 487, 490, 517, 518, 606, 624, 632, 638], "q = (0, 0, 1/2)": [71, 90, 99, 114, 121, 135, 156, 173, 177, 178, 208, 209, 210, 251, 285, 286, 287, 295, 301, 318, 354, 368, 369, 420, 434, 436, 439, 442, 443, 452, 513, 586, 593, 608, 625, 630], "q = (1, 0, 0)": [73, 93, 96, 104, 113, 120, 144, 156, 159, 170, 208, 211, 211, 222, 280, 282, 285, 292, 302, 341, 360, 360, 364, 368, 425, 436, 438, 440, 442, 446, 513, 588, 592, 619, 622, 629], "q = (1/2, 1/2, 0)": [94, 106, 135, 138, 146, 183, 206, 215, 228, 234, 237, 249, 259, 276, 282, 311, 326, 356, 360, 369, 396, 396, 407, 408, 426, 436, 449, 450, 456, 459, 496, 498, 513, 612, 616, 628], "q = (1/2, 1/2, 1/2)": [104, 117, 143, 153, 159, 177, 204, 208, 223, 233, 234, 251, 259, 290, 298, 312, 318, 326, 368, 382, 383, 406, 408, 421, 427, 428, 442, 451, 461, 462, 513, 524, 525, 601, 604, 608]}, "dispersion_cm-1": {"(ζ, 0, 0)": {"ζ = 0": [0, 0, 0, 93, 112, 133, 139, 158, 167, 190, 194, 196, 210, 245, 270, 273, 278, 304, 324, 335, 336, 347, 351, 387, 433, 434, 436, 440, 445, 445, 552, 554, 611, 614, 619, 621], "ζ = 1/2*": [51, 55, 84, 93, 110, 129, 141, 149, 171, 177, 189, 207, 217, 251, 256, 277, 286, 297, 313, 336, 347, 352, 362, 378, 428, 436, 438, 439, 444, 445, 527, 573, 604, 616, 623, 625], "ζ = 1": [73, 93, 96, 104, 113, 120, 144, 156, 159, 170, 208, 211, 211, 222, 280, 282, 285, 292, 302, 341, 360, 360, 364, 368, 425, 436, 438, 440, 442, 446, 513, 588, 592, 619, 622, 629]}, "(0, ζ, 0)": {"ζ = 0": [0, 0, 0, 93, 112, 129, 139, 167, 170, 189, 194, 196, 210, 244, 270, 273, 288, 305, 324, 335, 336, 347, 351, 395, 433, 434, 436, 440, 445, 445, 552, 554, 613, 614, 619, 621], "ζ = 1/2*": [102, 118, 122, 137, 138, 190, 207, 218, 221, 231, 246, 246, 258, 278, 281, 301, 344, 348, 374, 378, 388, 392, 396, 410, 427, 427, 436, 439, 473, 477, 481, 508, 509, 610, 623, 624], "ζ = 1": [73, 93, 96, 104, 113, 120, 144, 156, 159, 170, 208, 211, 211, 222, 280, 282, 285, 292, 302, 341, 360, 360, 364, 368, 425, 436, 438, 440, 442, 446, 513, 588, 592, 619, 622, 629]}, "(0, 0, ζ)": {"ζ = 0": [0, 0, 0, 93, 112, 133, 139, 156, 167, 190, 194, 196, 210, 245, 270, 273, 274, 304, 324, 335, 336, 347, 351, 384, 433, 434, 436, 440, 445, 445, 552, 554, 611, 614, 619, 621], "ζ = 1/4*": [52, 61, 92, 93, 113, 136, 151, 160, 166, 180, 189, 204, 232, 256, 266, 278, 288, 289, 315, 325, 356, 362, 376, 381, 422, 427, 433, 441, 443, 466, 527, 572, 606, 611, 621, 627], "ζ = 1/2": [71, 90, 99, 114, 121, 135, 156, 173, 177, 178, 208, 209, 210, 251, 285, 286, 287, 295, 301, 318, 354, 368, 369, 420, 434, 436, 439, 442, 443, 452, 513, 586, 593, 608, 625, 630]}}, "density_of_states": {"bin_width_cm-1": 40, "percent_of_modes": [0, 1, 7, 7, 7, 9, 9, 9, 4, 10, 12, 6, 5, 3, 4, 7]}, "mean_frequency_cm-1": 334, "mean_frequency_by_element_cm-1": {"Ca": 248, "Hf": 140, "Zr": 201, "N": 454}, "debye_temperature_of_the_mean_frequency_K": 641, "widest_gap_cm-1": 0, "zero_point_energy_meV_per_atom": 62.2, "vibrational_free_energy_meV_per_atom": {"50 K": 62, "100 K": 61, "200 K": 53, "298 K": 37, "600 K": -49, "1000 K": -219}, "vibrational_entropy_J_per_K_mol_atoms": {"50 K": 0.8, "100 K": 3.9, "200 K": 11.9, "298 K": 19.1, "600 K": 34.4, "1000 K": 46.6}, "isochoric_heat_capacity_J_per_K_mol_atoms": {"50 K": 2.2, "100 K": 7.5, "200 K": 15.8, "298 K": 19.8, "600 K": 23.4, "1000 K": 24.4}, "isochoric_specific_heat_at_298_K_J_per_g_K": 0.42, "mean_on_site_force_constant_N_per_m": {"Ca": 156, "Hf": 266, "Zr": 265, "N": 178}, "rms_displacement_along_one_axis_at_298_K_Å": {"Ca": 0.065, "Hf": 0.058, "Zr": 0.059, "N": 0.065}, "rms_displacement_along_one_axis_at_0_K_Å": {"Ca": 0.043, "Hf": 0.028, "Zr": 0.033, "N": 0.053}, "rms_displacement_by_axis_at_298_K_Å": {"Ca": {"a": 0.065, "b": 0.065, "c": 0.064}, "Hf": {"a": 0.057, "b": 0.059, "c": 0.058}, "Zr": {"a": 0.059, "b": 0.059, "c": 0.06}, "N": {"a": 0.065, "b": 0.066, "c": 0.065}}}, "structure": {"cell": {"a": 14.691, "b": 3.3, "c": 6.767, "beta": 105.31}, "sites": [["Ca", "2a", 0, 0, 0], ["Ca", "4i", 0.3335, 0, 0.6664], ["Hf", "2c", 0, 0, 0.5], ["Zr", "4i", 0.3337, 0, 0.1672], ["N", "4i", 0.1578, 0, 0.6016], ["N", "4i", 0.1744, 0, 0.0638], ["N", "4i", 0.4927, 0, 0.2718]], "relaxed_in": "r²SCAN", "starting_structure": "a calculated one from the Alexandria database"}, "ground_state": {"method": "r²SCAN", "program": "dft", "energy_above_hull_meV_per_atom": 1, "magnetic_order": "none"}, "notes_on_the_results": {"notes": ["The optical frequencies at Γ are without the shift of the longitudinal modes, which takes none above the highest.", "The zone's boundary is listed only where a wave doubles the cell. The softest mode there has 79% of its kinetic energy on Hf and 19% on Zr, and moves the atoms mostly along b. Hf moves furthest.", "The spectrum has no gap wider than 6 cm⁻¹.", "The remaining notes are on the crystal's structure and ground state.", "At its size, the gap in r²SCAN is typically 20 to 40% too narrow, by our tests, and can be under half the real one."]}, "run_times": {"this_property": ["r²SCAN single point, 106 runs: from 17 s (12 atoms, 384 k-points) to 50 s (24 atoms, 192 k-points) on 16 vCPUs, summing to 56 min.", "r²SCAN DFPT permittivity and Born charges with their ground state (12 atoms, 160 k-points, further k-points of its own for the field's response): 66 s on 16 vCPUs (AMD EPYC).", "phonopy, phonon spectrum and thermal properties from given force constants (12 atoms): 5 s on 4 vCPUs (AMD EPYC).", "phonopy, phonon density of states from given force constants (12 atoms): 3 s on 4 vCPUs (AMD EPYC).", "phonopy, phonon dispersion from given force constants (12 atoms): 1 s on 4 vCPUs (AMD EPYC).", "Together these used 15 vCPU-hours."]}}